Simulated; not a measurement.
{"formula": "HfTe4Cl6", "space_group": "P-1", "property": "orbital make-up of the electronic states", "method": {"name": "r²SCAN+rVV10, with Löwdin's projections of the states", "program": "our DFT code", "known_error": "In our tests on 61 crystals, our DFT code and VASP agreed within 0.05 eV on a centre and 1 point on a share nine times in ten, but another choice of orbitals often changes a share by 10 to 60% of itself, and typically moves a centre by 0.1 eV, or by 0.3 for an early metal's d and 0.7 for a metal's p."}, "notes": ["Our DFT code projects the states on free atoms' orbitals, made orthogonal by Löwdin's method, and our own script averages over energy, so counts and shares are approximate.", "A shell's centre is the mean energy of the middle 80% of its filled states, over all its element's atoms, and its marks are the means around their 10% and 90% points. Its count includes its share of the bonds, so a formally empty shell has one too.", "Energies are from the valence-band top, and states are counted down to −17 eV. A shell may have gaps between its marks, so its centre is a mean and needn't be a level. Weight in a distant band can pull a mark far out, and the centre too.", "The shares of the highest filled and the lowest empty state are means over any states that are degenerate with them. Those within 0.3 eV can differ, since a flatter band nearby can outweigh that state.", "The rest of the states lies in shells that aren't named, such as most elements' outer s, or in no orbital, as between the atoms. Most metals' empty p shells aren't projected on, so their neighbours' counts and shares take in part of that weight.", "These states are calculated without spin–orbit coupling, which would split Hf 5d and Te 5p."], "caution": "The crystal's structure or ground state is in some doubt; see the notes after the results.", "structure": {"cell": {"a": 6.672, "b": 6.707, "c": 8.035, "alpha": 73.62, "beta": 76.56, "gamma": 85.37}, "sites": [["Hf", "1a", 0, 0, 0], ["Te", "2i", 0.2731, 0.681, 0.451], ["Te", "2i", 0.4894, 0.5849, 0.7092], ["Cl", "2i", 0.122, 0.641, 0.1111], ["Cl", "2i", 0.211, 0.0178, 0.7001], ["Cl", "2i", 0.2814, 0.1317, 0.0803]], "relaxed_in": "r²SCAN+rVV10", "starting_structure": "a measured one from the Crystallography Open Database"}, "values": {"filled_shells": {"Hf 5d": {"electrons_per_atom": 2.4, "centre_eV": null, "lower_mark_eV": null, "upper_mark_eV": -1.9}, "Te 5s": {"electrons_per_atom": 1.9, "centre_eV": -10.52, "lower_mark_eV": -13.2, "upper_mark_eV": -5.9}, "Te 5p": {"electrons_per_atom": 3.7, "centre_eV": -2.27, "lower_mark_eV": null, "upper_mark_eV": -0.2}, "Cl 3p": {"electrons_per_atom": 5.5, "centre_eV": -2.13, "lower_mark_eV": -3.7, "upper_mark_eV": -0.9}}, "shares_within_0.3_eV_of_the_valence_band_top_percent": {"Te 5p": 75, "Cl 3p": 22, "Hf 5d": 1, "the rest": 2}, "shares_within_0.3_eV_of_the_conduction_band_bottom_percent": {"Te 5p": 93, "Cl 3p": 5, "Hf 5d": 1, "the rest": 1}, "shares_of_the_highest_filled_state_percent": {"Te 5p": 75, "Cl 3p": 23, "the rest": 2}, "shares_of_the_lowest_empty_state_percent": {"Te 5p": 94, "Cl 3p": 3, "Hf 5d": 1, "the rest": 2}}, "ground_state": {"method": "r²SCAN+rVV10", "program": "our DFT code", "energy_above_hull_meV_per_atom": 6, "magnetic_order": "none"}, "notes_on_the_results": {"notes": ["Part of Hf 5d lies far down, among the s bands, which pull its lower mark down to −14.3 eV, and can pull its centre too, which comes out at −4.30 eV, so neither is given as a value.", "Part of Te 5p lies far down, among the s bands, which pull its lower mark down to −6.3 eV, so that isn't given as a value.", "The remaining notes are on the crystal's structure and ground state.", "In our tests on crystals of molecules, so narrow a gap in r²SCAN+rVV10 was typically 25 to 40% narrower than HSE06's."]}, "run_times": {"this_property": ["Our DFT code, r²SCAN+rVV10 single point with density of states (11 atoms, 4×4×4 k-mesh, 648-point k-mesh for the density of states): 71 s on 16 vCPUs (Intel Xeon)."]}}